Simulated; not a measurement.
{"formula": "RbTl2CdBr5", "space_group": "I4/mcm", "property": "Bader charges", "method": {"name": "r²SCAN+rVV10, with Bader's analysis of the density", "program": "our DFT code", "known_error": "In our tests on over 100 crystals, our DFT code's and VASP's mean charges of an element differed by 0.01 e in the median, and by about 0.3 e at most, in perchlorates, where our DFT code's match a calculation with all the electrons."}, "notes": ["Sites are numbered by element in the order of the structure's list, and are given only where an element's atoms differ by 0.05 e or more.", "A Bader charge is not an oxidation state: in a salt it's usually smaller, and in an alloy it also counts how the atoms share the space.", "Our own script averages the atoms' charges, and gives any maximum of the density on a bond between two like atoms of a non-metal or metalloid to those atoms.", "The values leave out spin–orbit coupling.", "The remaining notes are on the crystal's structure and ground state.", "Without spin–orbit coupling, the gap in r²SCAN+rVV10 of a halide of Tl or Pb is typically about 10% too narrow.", "With spin–orbit coupling a gap in r²SCAN+rVV10 is usually too narrow, so it needn't be nearer the real one than the gap without."], "values": {"mean_charges_e": {"Rb": 0.86, "Tl": 0.69, "Cd": 1.0, "Br": -0.65}, "charges_of_unlike_sites_e": {"Br1": -0.69, "Br2": -0.64}, "mean_basin_volumes_Å3": {"Rb": 28.3, "Tl": 29.8, "Cd": 20.0, "Br": 36.9}}, "structure": {"cell": {"a": 8.559, "c": 15.969}, "sites": [["Rb", "4a", 0, 0, 0.25], ["Tl", "8h", 0.1494, 0.6494, 0], ["Cd", "4b", 0, 0.5, 0.25], ["Br", "4c", 0, 0, 0], ["Br", "16l", 0.1668, 0.6668, 0.3524]], "relaxed_in": "r²SCAN+rVV10", "starting_structure": "a calculated one from the Alexandria database"}, "ground_state": {"method": "r²SCAN+rVV10", "program": "our DFT code", "energy_above_hull_meV_per_atom": 20, "magnetic_order": "none"}, "run_times": {"this_property": ["Our DFT code, r²SCAN+rVV10 single point with Bader charges (18 atoms, 75 k-points): 57 s on 4 vCPUs (Intel Xeon)."]}}